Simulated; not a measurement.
{"formula": "Co2FePdSe6", "space_group": "R3", "property": "orbital make-up of the electronic states", "method": {"name": "r²SCAN, with Löwdin's projections of the states", "program": "our DFT code", "known_error": "In our tests on 61 crystals, our DFT code and VASP agreed within 0.05 eV on a centre and 1 point on a share nine times in ten, but another choice of orbitals often changes a share by 10 to 60% of itself, and typically moves a centre by 0.1 eV, or by 0.3 for an early metal's d and 0.7 for a metal's p."}, "notes": ["Our DFT code projects the states on free atoms' orbitals, made orthogonal by Löwdin's method, and our own script averages over energy, so counts and shares are approximate.", "A shell's centre is the mean energy of the middle 80% of its filled states, over all its element's atoms, and its marks are the means around their 10% and 90% points. Its count includes its share of the bonds, so a formally empty shell has one too.", "Energies are from the Fermi level, and states are counted down to −12 eV, or −17 for Se 4p. A shell may have gaps between its marks, so its centre is a mean and needn't be a level. Weight in a distant band can pull a mark far out, and the centre too.", "Densities of states are of both spins, and are converged to about 5%, except beside narrow peaks and in dips. Those at the Fermi level are averaged over about 0.1 eV, so beside a steep edge they take in its tail.", "The rest of the states lies in shells that aren't named, such as most elements' outer s, or in no orbital, as between the atoms. Most metals' empty p shells aren't projected on, so their neighbours' counts and shares take in part of that weight.", "These states are calculated without spin–orbit coupling, which would split Se 4p.", "The remaining notes are on the crystal's structure and ground state.", "Without a U, r²SCAN can turn an insulating sulfide or selenide with moments into a metal, as r²SCAN did GaV₄S₈ in our tests, though most such metals had no gap in HSE06 either.", "r²SCAN can give a metal moments that are too large, or that the real one lacks, and can choose the wrong order."], "caution": "The crystal's structure or ground state is in some doubt; see the notes after the results.", "values": {"filled_shells": {"Co 3d": {"electrons_per_atom": 7.8, "centre_eV": -1.78, "lower_mark_eV": -4.0, "upper_mark_eV": -0.7}, "Fe 3d": {"electrons_per_atom": 6.6, "centre_eV": -2.6, "lower_mark_eV": -4.8, "upper_mark_eV": -0.4}, "Pd 4d": {"electrons_per_atom": 8.8, "centre_eV": -3.76, "lower_mark_eV": -5.7, "upper_mark_eV": -1.8}, "Se 4p": {"electrons_per_atom": 4.4, "centre_eV": -3.8, "lower_mark_eV": -6.2, "upper_mark_eV": -1.0}}, "states_at_the_fermi_level_per_eV_per_atom": 0.55, "mean_states_per_eV_per_atom_in_ranges_from_the_fermi_level": {"−1.5 to 0 eV": 0.97, "−0.3 to 0 eV": 0.7, "0 to 0.3 eV": 0.45, "0 to 1.5 eV": 0.58}, "shares_at_the_fermi_level_percent": {"Se 4p": 41, "Fe 3d": 27, "Co 3d": 22, "Pd 4d": 4, "the rest": 5}, "states_at_the_fermi_level_per_eV_per_atom_of_its_element": {"Co 3d": 0.61, "Fe 3d": 1.48, "Pd 4d": 0.25, "Se 4p": 0.38}}, "structure": {"cell": {"a": 6.252, "c": 15.881}, "sites": [["Co", "3a", 0, 0, 0], ["Co", "3a", 0, 0, 0.4999], ["Fe", "3a", 0, 0, 0.6906], ["Pd", "3a", 0, 0, 0.1932], ["Se", "9b", 0.0087, 0.3204, 0.0923], ["Se", "9b", 0.0174, 0.7033, 0.5965]], "relaxed_in": "r²SCAN", "starting_structure": "a calculated one from the Alexandria database"}, "ground_state": {"method": "r²SCAN", "program": "our DFT code", "energy_above_hull_meV_per_atom": 115, "magnetic_order": "ferromagnetic", "kind_of_order_is_decided_in_this_method": false}, "notes_on_the_results": {"notes": ["Within 1.5 eV of the Fermi level the density of states, per eV and atom and averaged over about 0.1 eV, is highest (1.39) at −1.15 eV. Within 1.5 eV of the Fermi level it is lowest (0.28) at +0.40 eV.", "The remaining notes are on the crystal's structure and ground state.", "The search of magnetic orders also led to another form, with space group P1 and 18.22 Å³ per atom, which is 4 meV per atom lower.", "The magnetic order is undecided, since the lowest states are too close to rank with confidence."]}, "run_times": {"this_property": ["Our DFT code, r²SCAN single point with density of states (10 atoms, 7×7×7 k-mesh, 13×13×13 k-mesh for the density of states, spin-polarised): 3.8 min on 16 vCPUs (Intel Xeon)."]}}